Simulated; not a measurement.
{"formula": "Y3Rh2AgIn3", "space_group": "P-62m", "property": "surface energy and work function", "of": {"face": "(1 0 -1 0)", "termination": "half a plane of YAgIn, with In at 1.78 Å beneath it as cut"}, "method": {"name": "r²SCAN on a slab", "program": "dft", "known_error": "In our r²SCAN tests, work functions were 0.2 eV too low on average and up to 0.7 (37 faces of 16 crystals), and five elements' mean surface energies within 21% of measurement; compounds' are untested."}, "notes": ["The surface stress is rough: in our test on one face of a metal, it went from 0.8 to 1.9 N/m with the mesh and the thickness.", "The cut leaves half of one plane on each side, and a face that ends in a whole plane can have very different values.", "The slab is bare and stoichiometric. A learned potential (PET-OMat) chose its cut and starting positions, from which r²SCAN relaxed it. A reconstruction may have been missed, and no other thickness was tried."], "values": {"surface_energy_J_per_m2": 1.22, "work_function_eV": 3.75, "tensile_surface_stress_averaged_over_directions_N_per_m": 1.2, "outer_atoms_move_out_from_slab_middle_A": {"Y": -0.39, "Ag": -0.01, "In": 0.05}}, "structure": {"cell": {"a": 7.674, "c": 3.837}, "sites": [["Y", "3f", 0.4119, 0, 0], ["Rh", "2d", "1/3", "2/3", 0.5], ["Ag", "1a", 0, 0, 0], ["In", "3g", 0.7323, 0, 0.5]], "relaxed_in": "r²SCAN", "starting_structure": "a calculated one from the Open Quantum Materials Database", "slab": {"atoms": 36, "thickness_A": 13.3, "surface_cell": {"a": 3.84, "b": 15.35, "gamma": 90.0}}}, "ground_state": {"method": "r²SCAN", "program": "dft", "energy_above_hull_meV_per_atom": 13, "magnetic_order": "none"}, "notes_on_the_results": {"notes": ["The cut breaks 13.6 Y–In (3.38 Å), 6.8 Ag–In (2.81 Å), 6.8 Y–Ag (3.16 Å), 6.8 Y–Rh (3.01 Å) and 3.4 Rh–In (2.84 Å) bonds per nm², for the two new faces together.", "Another cut of this face gives 1.2 J/m², as the mean of its two sides."]}, "run_times": {"this_property": ["The learned potential PET-OMat, first guess at the structure, which DFT may not use (9 atoms): 9 s on 4 vCPUs (AMD EPYC).", "The learned potential PET-OMat, screening and relaxations of candidate slabs, 3 runs (at most 112 atoms): from 39 s (1 face) to 3.4 min (9 faces) on 16 vCPUs (AMD EPYC), summing to 4.9 min.", "r²SCAN relaxation in a fixed cell, 6 runs (cell with vacuum): from 29 s (18 atoms, 50 k-points, 6 steps) to 8.1 min (72 atoms, 15 k-points, 5 steps) on 16 vCPUs, summing to 15 min.", "r²SCAN single point, 8 runs: from 31 s (18 atoms, 600 k-points) to 3.9 min (72 atoms, 28 k-points, cell with vacuum) on 16 vCPUs, summing to 14 min.", "r²SCAN single point, 3 runs (9 atoms): from 4.2 min (1,200 k-points) to 4.4 min (1,176 k-points) on 4 vCPUs (Intel Xeon), summing to 13 min.", "Together these used 9.9 vCPU-hours.", "These runs were for 6 cuts of its faces together."]}}